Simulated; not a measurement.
{"series": "Guests put into the same voids of amorphous Ti₄₇N₃₃O₂₀, in which only the guest changes", "guest": "Ag", "host": "amorphous Ti₄₇N₃₃O₂₀", "what": "One extra Ag atom, put in turn into each cell's roomiest void and the roomiest that lies 4.5 Å or more from that, and the lowest way that was found out of the place in which it comes to rest. That can be the site of a host atom, which it has pushed away. These are single hops, often uphill or with neighbours moving too, and not a path across the film.", "method": "Plane-wave PAW DFT in our DFT code, in neutral cells at the host's own lattice, with a Gaussian smearing of 0.1 eV and no vibrational terms. r²SCAN relaxed the atoms to about 0.025 eV/Å, and ran climbing-image elastic bands to 0.06, at the one k-point (¼, ¼, ¼) and without the program's default test that a top has only one unstable direction. Its energies are single points with a search for lower electronic states, on a shifted 2×2×2 mesh, with a smooth cutoff centred on 540 eV, and are extrapolated to no smearing. PBEsol and RPBE have the same structures, scaled to the host's volume in that functional, with no relaxation or search of their own, so a very low barrier can come out negative. They start from r²SCAN's state, or for a foreign guest from V to Ni afresh, with a moment on it.", "search": "The learned potential PET-MAD-S 1.6 let the guest fall, up to six times, to any lower state that it found within 2 Å or behind a barrier under 0.3 eV. It then pulled it in up to 16 directions until it rested in a well 2 Å or more away, and relaxed up to six of those paths. r²SCAN ran up to four of the lowest. From r²SCAN's start, another learned potential then made bands to up to 32 points around the guest, and r²SCAN ran up to three of the lowest. Where r²SCAN met a lower start, both searches proposed again from there, for up to six rounds in all. r²SCAN's lowest band from the last start that moves the guest 1.8 Å or more is given, with any that ends in a well preferred. In 2 of the voids a like guest's result pointed to a much lower path or site, so its path, or its whole structure with this guest in its place, was tried too, with more rounds from any lower start. ", "definitions": "The solution energy is the cell's with the guest, less the host's and that of an atom of the guest's element. Where the host relaxed to a lower state once the guest was taken out, that state is the reference (host_settled_by_eV). The barrier is the path's top over its start, and the top over the element is the sum of those two. Any settling of the glass along the path counts in its top and end. An element's reference is its crystal, relaxed in each functional: face-centred cubic Ag. A rate is (kT/h) exp(−barrier/kT), with that prefactor assumed, for a guest that is already at the start. It ignores the hop back, and so is no rate of diffusion. Neighbours lie within 0.45 Å of the sum of the two covalent radii. Charges and volumes are Bader's, and are null where the program warned of unstable basins at or beside the guest, and for Be, whose charges proved erratic. Moments are Hirshfeld's, and in a host that is otherwise no magnet a small one on the cell alone may be an artefact. atoms_near lists those within 3.6 Å of the guest, by their x, y and z from it in Å. band is at the one k-point, and gives each image's distance of the guest from its start in Å, and its energy in eV. Of the other bands, an unfinished one was usually stopped as too high, so its top is no saddle, and one to no well ends under 0.05 eV below its top. band's_warnings are the program's own codes. estimated_change_at_a_relaxed_volume_eV comes from the pressures and the bulk modulus, and isn't included in any value.", "lab_check": "This missed its check. It rests on three loose measurements of Cu's activation energy, with a mark of 25% on average. The last probably includes the energy of solution, and our mean top over the element is 58% under it. We found no value that we could use for amorphous Ta–N, Ta–Si–N, Ti–Si–N, W–N or a carbide. In 32 scored cases in metallic glasses the same barrier was on average 53% off, and too low in all. So these single hops' barriers and rates shouldn't be taken for those of long-range diffusion. No solution energy was checked.", "known_errors": "Sites differ, so in nitrides and carbides a case's mean solution energy has a standard error of about 0.24 eV (34% of its typical size), and its mean barrier one of 0.23 eV (18%). In other hosts those are 0.16 eV (26%) and 0.18 eV (16%). A missed path leaves a barrier too high, and a missed site leaves a solution energy too high and usually its barrier too low. A settling of the glass that no run exposed counts as binding, and leaves a solution energy too low. The later rounds of the search lowered the first round's top by over 0.1 eV in 161 of 791 voids. In 5% of hops the motion across the top is chiefly the host's, so the barrier of the guest's own step may differ. In 15 cases, a search twice as hard from another seed moved 90 solution energies by a mean of 0.24 eV (31% of their mean size): 22 down and 14 up by over 0.1 eV, and at worst by 2.0. It moved 88 barriers by a mean of 0.29 eV (22% of their mean size): 22 down and 24 up by over 0.1 eV, and at worst by 2.5. It moved those 15 cases' mean barriers by a mean of 0.16 eV (12% of their mean size). Going from the one k-point to the mesh moved 1309 barriers of voids and vacancies by a mean of 0.05 eV (5% of their mean size), and a 3×3×3 mesh then moved 16 voids' barriers by a mean of 0.02 eV (1% of their mean size). VASP's r²SCAN, on the same structures, differed from 23 barriers by a mean of 0.005 eV (0.5% of their mean size). The test of a top's order left 13 voids' barriers unchanged, 12 of them in metallic glasses. Three more, in trial cells of nitrides, gave no comparison, as the repeat found a lower start. No larger cell was tried.", "the_host": {"cells": "3 periodic cells with no surface, chosen from four or five for a low energy and no strong Bragg peak, though so small a cell can be partly ordered or demixed. Learned potentials quenched them from the melt (NEP89, under 1 GPa, at about 400 K/ps; PET-MAD-S 1.6 at about 700 K/ps), with springs to keep hot anions from pairing. The learned PET-MAD-S 1.6 annealed each briefly and kept whichever of 400 or more local disturbances, swaps of unlike atoms among them, lowered it, and r²SCAN relaxed it to about zero stress. Such a glass can still settle further, and a deposited film can be more porous, less pure or crystalline.", "atoms_in_a_cell": {"N": 40, "O": 24, "Ti": 56}, "in_r²SCAN_without_spin": {"density_g_cm3": 4.66, "one_cell's_rough_bulk_modulus_GPa": 180, "states_at_the_Fermi_level_per_eV_and_atom": 0.39, "mean_Bader_charges_e": {"N": -1.72, "O": -1.32, "Ti": 1.79}}}, "over_the_voids": {"top_over_the_element_eV": {"count": 6, "mean": {"r²SCAN": 3.71, "PBEsol": 3.4, "RPBE": 3.7}, "r²SCAN's_range": [3.29], "r²SCAN's_standard_error": 0.28, "methods'_agreement_beyond_0.05_eV": {"on_each_member's_sign": {"agree": 6, "disagree": 0}, "on_each_pair's_order": {"agree": 8, "disagree": 2, "too_close_to_tell": 5}}}}, "voids": [{"cell": 1, "top_over_the_element_eV": {"r²SCAN": 3.55, "PBEsol": 3.17, "RPBE": 3.41}, "in_r²SCAN": {"start's_distance_from_the_void_Å": 0.4, "at_the_start": {"neighbours": {"N": {"count": 1, "shortest_Å": 2.45, "mean_Å": 2.45}, "O": {"count": 1, "shortest_Å": 2.34, "mean_Å": 2.34}, "Ti": {"count": 9, "shortest_Å": 2.72, "mean_Å": 2.98}}, "charge_e": 0.18, "volume_Å³": 16.7, "moment_μB": 0.0, "cell's_moment_μB": 1.5}, "host_atoms_displaced_over_1_Å_at_the_start": {}, "rise_in_the_cell's_pressure_on_insertion_GPa": 0.38, "estimated_change_at_a_relaxed_volume_eV": {"solution_energy": 0.0, "barrier": -0.12}, "at_the_top": {"neighbours": {"N": {"count": 2, "shortest_Å": 2.09, "mean_Å": 2.29}, "O": {"count": 1, "shortest_Å": 2.05, "mean_Å": 2.05}, "Ti": {"count": 7, "shortest_Å": 2.51, "mean_Å": 3.02}}, "charge_e": 0.36, "volume_Å³": 17.1, "moment_μB": 0.0, "cell's_moment_μB": 0.5}, "moving_most_across_the_top": "the guest", "at_the_end": {"neighbours": {"N": {"count": 2, "shortest_Å": 2.12, "mean_Å": 2.36}, "O": {"count": 1, "shortest_Å": 2.22, "mean_Å": 2.22}, "Ti": {"count": 8, "shortest_Å": 2.53, "mean_Å": 2.97}}, "charge_e": 0.11, "volume_Å³": 17.0, "moment_μB": 0.0, "cell's_moment_μB": 0.5}, "jump_Å": 3.19, "neighbours_left_behind": 7, "other_atoms_that_moved_over_1_Å": [], "band": [[0.0, 0.0], [0.2, 0.14], [0.5, 0.35], [1.1, 0.64], [1.5, 1.0], [1.7, 1.27], [2.0, 1.46], [2.4, 1.54], [2.9, 1.44], [3.2, 1.38]], "other_bands'_tops_eV": ["1.61", "1.64", "1.87", "1.67 (unfinished)", "3.25 (unfinished)"], "moved_with_spin": false, "rise_in_the_cell's_pressure_from_start_to_top_GPa": 1.94}}, {"cell": 1, "top_over_the_element_eV": {"r²SCAN": 3.55, "PBEsol": 3.2, "RPBE": 3.6}, "in_r²SCAN": {"start's_distance_from_the_void_Å": 2.3, "at_the_start": {"neighbours": {"N": {"count": 2, "shortest_Å": 2.56, "mean_Å": 2.57}, "Ti": {"count": 9, "shortest_Å": 2.71, "mean_Å": 2.98}}, "charge_e": -0.31, "volume_Å³": 20.7, "moment_μB": 0.0, "cell's_moment_μB": 1.4}, "host_atoms_displaced_over_1_Å_at_the_start": {"N": 1, "Ti": 1}, "rise_in_the_cell's_pressure_on_insertion_GPa": 2.92, "estimated_change_at_a_relaxed_volume_eV": {"solution_energy": -0.19, "barrier": 0.14}, "at_the_top": {"neighbours": {"N": {"count": 2, "shortest_Å": 2.26, "mean_Å": 2.38}, "O": {"count": 1, "shortest_Å": 2.51, "mean_Å": 2.51}, "Ti": {"count": 8, "shortest_Å": 2.57, "mean_Å": 2.82}}, "charge_e": -0.38, "volume_Å³": 19.3, "moment_μB": 0.0, "cell's_moment_μB": 0.0}, "moving_most_across_the_top": "the guest", "at_the_end": {"neighbours": {"O": {"count": 2, "shortest_Å": 2.28, "mean_Å": 2.41}, "Ti": {"count": 9, "shortest_Å": 2.52, "mean_Å": 2.97}}, "charge_e": -0.34, "volume_Å³": 18.9, "moment_μB": 0.0, "cell's_moment_μB": 0.8}, "jump_Å": 5.85, "neighbours_left_behind": 11, "other_atoms_that_moved_over_1_Å": ["N 1.8", "O 1.7", "Ti 1.2"], "band": [[0.0, 0.0], [0.3, 0.42], [0.3, 0.79], [0.5, 0.67], [1.3, 1.37], [2.0, 1.07], [2.7, 0.38], [3.8, 0.86], [5.2, -0.08], [5.8, -0.59], [5.8, -0.35]], "band's_warnings": ["neb_end_point"], "other_bands'_tops_eV": ["2.14", "2.14", "4.00 (unfinished)", "4.81 (unfinished)"], "proposed_paths_that_gave_no_band": 3, "moved_with_spin": false, "rise_in_the_cell's_pressure_from_start_to_top_GPa": -1.4}}, {"cell": 2, "doubts": ["Some of these results are doubtful; see the notes after them."], "top_over_the_element_eV": {"r²SCAN": 3.4, "PBEsol": 3.13, "RPBE": 3.37}, "in_r²SCAN": {"start's_distance_from_the_void_Å": 0.5, "at_the_start": {"neighbours": {"O": {"count": 2, "shortest_Å": 2.38, "mean_Å": 2.47}, "Ti": {"count": 9, "shortest_Å": 2.65, "mean_Å": 2.96}}, "charge_e": -0.23, "volume_Å³": 19.4, "moment_μB": 0.0, "cell's_moment_μB": 1.4, "atoms_near": "O 0.02 -2.22 0.87; O 0.34 1.05 2.29; Ti -0.29 0.30 -2.62; O -1.88 0.95 -1.61; O 0.67 1.94 -1.71; Ti -0.70 -1.18 2.34; N -2.28 -0.22 1.53; Ti 2.33 0.82 -1.29; N -1.17 2.52 0.61; Ti 0.89 2.51 1.03; Ti 1.86 -2.30 0.30; Ti -0.62 -2.69 -1.14; O 3.02 -0.77 -0.17; Ti -1.67 1.50 2.19; Ti -3.12 -0.44 -0.52; O 1.72 -0.21 -2.74; Ti -1.08 2.90 -1.36; O 2.62 2.25 0.05; N -0.77 -1.62 -2.98; O 2.16 -1.57 2.26; N -2.60 -2.45 -0.43"}, "host_atoms_displaced_over_1_Å_at_the_start": {"N": 1}, "rise_in_the_cell's_pressure_on_insertion_GPa": 0.86, "estimated_change_at_a_relaxed_volume_eV": {"solution_energy": -0.02, "barrier": -0.07}, "at_the_top": {"neighbours": {"O": {"count": 1, "shortest_Å": 2.33, "mean_Å": 2.33}, "Ti": {"count": 8, "shortest_Å": 2.6, "mean_Å": 2.94}}, "charge_e": -0.24, "volume_Å³": 19.9, "moment_μB": 0.0, "cell's_moment_μB": 2.8, "atoms_near": "O 0.50 -1.75 1.45; Ti -0.25 0.53 -2.54; O -1.81 1.20 -1.55; O 0.38 1.24 2.35; O 0.73 2.12 -1.58; N -2.26 0.03 1.58; Ti -0.74 -0.91 2.50; Ti 2.40 1.02 -1.21; Ti -0.64 -2.50 -1.28; Ti 1.92 -2.14 0.28; N -1.09 2.77 0.68; Ti -3.05 -0.22 -0.46; Ti 0.95 2.75 1.15; O 3.09 -0.58 -0.10; O 1.78 -0.01 -2.67; Ti -1.60 1.75 2.24; N -2.50 -2.22 -0.38; N -0.81 -1.37 -2.97; Ti -1.00 3.13 -1.30; O 2.67 2.39 0.16"}, "moving_most_across_the_top": "O, 4.0 Å from the guest", "at_the_end": {"neighbours": {"O": {"count": 2, "shortest_Å": 2.15, "mean_Å": 2.27}, "Ti": {"count": 8, "shortest_Å": 2.55, "mean_Å": 2.96}}, "charge_e": -0.22, "volume_Å³": 20.4, "moment_μB": 0.0, "cell's_moment_μB": 0.7}, "jump_Å": 2.6, "neighbours_left_behind": 6, "other_atoms_that_moved_over_1_Å": ["O 2.1"], "band": [[0.0, 0.0], [0.2, 0.24], [0.2, 0.7], [0.3, 0.15], [0.3, -0.82], [0.3, -0.48], [0.0, -0.22], [0.6, -0.06], [1.4, 0.36], [2.2, -0.13], [2.6, -0.35]], "band's_warnings": ["neb_end_point"], "other_bands'_tops_eV": ["0.70", "0.95 (unfinished)", "0.97 (unfinished)", "5.44 (unfinished)"], "moved_with_spin": false, "rise_in_the_cell's_pressure_from_start_to_top_GPa": 1.08}, "notes_on_the_results": {"doubts": ["The motion across the top is chiefly that of other atoms, so the barrier of the hopping atom's own step may differ.", "Between its ends the band dips 0.5 eV below both, so the barrier isn't that of leaving the lowest state on the way."]}}, {"cell": 2, "top_over_the_element_eV": {"r²SCAN": 3.29, "PBEsol": 3.06, "RPBE": 3.39}, "in_r²SCAN": {"start's_distance_from_the_void_Å": 2.7, "at_the_start": {"neighbours": {"O": {"count": 2, "shortest_Å": 2.28, "mean_Å": 2.32}, "Ti": {"count": 6, "shortest_Å": 2.54, "mean_Å": 2.84}}, "charge_e": 0.04, "volume_Å³": 17.8, "moment_μB": 0.0}, "host_atoms_displaced_over_1_Å_at_the_start": {"N": 1, "Ti": 1}, "rise_in_the_cell's_pressure_on_insertion_GPa": 0.59, "estimated_change_at_a_relaxed_volume_eV": {"solution_energy": -0.01, "barrier": -0.05}, "at_the_top": {"neighbours": {"O": {"count": 3, "shortest_Å": 2.24, "mean_Å": 2.3}, "Ti": {"count": 8, "shortest_Å": 2.67, "mean_Å": 3.1}}, "charge_e": 0.37, "volume_Å³": 17.4, "moment_μB": 0.0, "cell's_moment_μB": 1.3, "atoms_near": "O -2.24 -0.12 -0.16; O 2.14 -0.22 -0.77; O 0.79 -2.05 0.85; Ti -1.72 1.56 -1.31; Ti 1.33 0.20 2.31; O 0.37 1.40 -2.26; N -1.05 2.63 0.22; O 0.57 -1.80 -2.32; Ti -2.07 0.17 2.16; Ti 1.85 -2.30 -0.76; O 1.82 1.95 1.52; N -0.43 1.22 2.86; Ti -0.53 -2.30 2.23; Ti 0.09 2.79 1.73; Ti 0.03 -0.14 -3.40; Ti 2.44 0.88 -2.34; N -2.41 -1.86 1.82"}, "moving_most_across_the_top": "O, 2.4 Å from the guest", "at_the_end": {"neighbours": {"N": {"count": 1, "shortest_Å": 2.26, "mean_Å": 2.26}, "O": {"count": 1, "shortest_Å": 2.36, "mean_Å": 2.36}, "Ti": {"count": 8, "shortest_Å": 2.61, "mean_Å": 2.93}}, "charge_e": -0.31, "volume_Å³": 20.0, "moment_μB": 0.0}, "jump_Å": 2.43, "neighbours_left_behind": 4, "other_atoms_that_moved_over_1_Å": ["O 2.2", "Ti 1.4"], "band": [[0.0, 0.0], [0.1, 0.2], [0.1, 0.91], [0.2, 1.36], [0.3, 0.55], [0.7, 0.54], [1.3, 0.48], [1.6, 0.61], [2.0, 0.92], [2.4, 0.31], [2.4, -0.02]], "other_bands'_tops_eV": ["1.74", "1.74 (unfinished)", "2.16 (unfinished)", "2.21 (unfinished)", "3.09 (unfinished)"], "moved_with_spin": false, "rise_in_the_cell's_pressure_from_start_to_top_GPa": 0.98}}, {"cell": 3, "top_over_the_element_eV": {"r²SCAN": 3.4, "PBEsol": 3.08, "RPBE": 3.48}, "in_r²SCAN": {"start's_distance_from_the_void_Å": 3.1, "at_the_start": {"neighbours": {"N": {"count": 1, "shortest_Å": 2.41, "mean_Å": 2.41}, "O": {"count": 5, "shortest_Å": 2.38, "mean_Å": 2.47}, "Ti": {"count": 9, "shortest_Å": 2.68, "mean_Å": 3.04}}, "charge_e": 0.24, "volume_Å³": 16.7, "moment_μB": 0.0, "cell's_moment_μB": 0.2, "atoms_near": "O -1.38 -1.67 -1.00; N -1.82 1.52 -0.45; O 1.89 -0.80 1.33; O 0.88 1.35 -1.87; O 0.88 1.82 1.51; O 1.30 -1.60 -1.48; Ti -1.95 -1.63 0.84; Ti 0.57 0.00 2.61; Ti 0.74 2.69 -0.36; Ti 0.47 -0.35 -2.88; Ti -2.56 0.98 1.43; Ti -2.80 -0.04 -1.44; N -1.46 -0.06 -2.93; Ti -1.15 2.03 -2.32; Ti 0.07 -3.16 -1.03; Ti 3.04 -1.42 -0.32; N -1.08 1.21 3.19"}, "host_atoms_displaced_over_1_Å_at_the_start": {}, "rise_in_the_cell's_pressure_on_insertion_GPa": 0.49, "estimated_change_at_a_relaxed_volume_eV": {"solution_energy": 0.0, "barrier": -0.03}, "at_the_top": {"neighbours": {"O": {"count": 3, "shortest_Å": 2.15, "mean_Å": 2.32}, "Ti": {"count": 8, "shortest_Å": 2.42, "mean_Å": 3.01}}, "charge_e": -0.06, "volume_Å³": 19.5, "moment_μB": 0.0, "cell's_moment_μB": 0.9}, "moving_most_across_the_top": "the guest", "at_the_end": {"neighbours": {"O": {"count": 2, "shortest_Å": 2.24, "mean_Å": 2.34}, "Ti": {"count": 8, "shortest_Å": 2.69, "mean_Å": 2.91}}, "charge_e": -0.07, "volume_Å³": 17.8, "moment_μB": 0.0, "cell's_moment_μB": 0.1}, "jump_Å": 2.8, "neighbours_left_behind": 10, "other_atoms_that_moved_over_1_Å": [], "band": [[0.0, 0.0], [0.2, 0.06], [0.5, 0.3], [1.4, 0.59], [1.9, 0.36], [2.5, -0.19], [2.8, -0.52], [2.8, -0.58]], "other_bands'_tops_eV": ["0.56 (to no well)", "0.56 (to no well)", "0.59 (unfinished)", "0.84 (unfinished)", "1.79 (unfinished)"], "moved_with_spin": false, "rise_in_the_cell's_pressure_from_start_to_top_GPa": 0.88}}, {"cell": 3, "in_r²SCAN": {"start's_distance_from_the_void_Å": 0.3, "at_the_start": {"neighbours": {"N": {"count": 3, "shortest_Å": 2.24, "mean_Å": 2.44}, "O": {"count": 1, "shortest_Å": 2.44, "mean_Å": 2.44}, "Ti": {"count": 9, "shortest_Å": 2.52, "mean_Å": 2.91}}, "charge_e": -0.06, "volume_Å³": 16.6, "moment_μB": 0.0, "cell's_moment_μB": 0.8, "atoms_near": "N -0.72 -1.53 -1.48; O -2.10 0.97 -0.75; N 1.28 -2.16 0.12; Ti 1.07 1.79 1.41; Ti 2.49 -0.51 0.21; N 1.07 -0.29 2.32; Ti -1.01 0.30 -2.36; Ti -1.14 -0.40 2.46; O 0.24 1.99 -1.95; Ti -2.60 -1.11 -0.64; N -0.99 1.63 2.22; O -0.85 -2.37 1.81; N 2.65 1.63 0.15; Ti 1.37 -2.02 -2.00; Ti -1.17 2.83 -0.78; N -2.86 -0.53 1.30; Ti -0.43 -3.19 -0.16; N 2.83 -0.46 -1.73; Ti 1.02 -2.35 2.16; N 0.36 3.37 0.34; Ti -3.13 1.42 0.95"}, "host_atoms_displaced_over_1_Å_at_the_start": {}, "rise_in_the_cell's_pressure_on_insertion_GPa": 1.37, "estimated_change_at_a_relaxed_volume_eV": {"solution_energy": -0.04, "barrier": -0.06}, "at_the_top": {"neighbours": {"N": {"count": 3, "shortest_Å": 2.09, "mean_Å": 2.41}, "O": {"count": 1, "shortest_Å": 2.27, "mean_Å": 2.27}, "Ti": {"count": 6, "shortest_Å": 2.46, "mean_Å": 2.72}}, "charge_e": 0.19, "volume_Å³": 14.8, "moment_μB": 0.0, "cell's_moment_μB": 0.5, "atoms_near": "N 1.83 -0.34 -0.95; O -0.40 -0.45 2.19; Ti 0.06 -1.59 -1.87; Ti -0.65 1.71 1.74; Ti 1.76 -0.29 1.81; N 1.57 1.64 1.14; Ti -1.98 0.92 -1.30; N -0.04 0.37 -2.57; O -2.26 -1.07 -0.68; N -0.20 -2.73 -0.16; N -2.40 1.41 0.68; Ti -2.61 -0.52 1.33; O -1.08 2.75 -1.11; Ti 2.88 1.37 -0.68; N 2.48 -2.00 1.29"}, "moving_most_across_the_top": "the guest", "at_the_end": {"neighbours": {"N": {"count": 1, "shortest_Å": 2.24, "mean_Å": 2.24}, "O": {"count": 1, "shortest_Å": 2.48, "mean_Å": 2.48}, "Ti": {"count": 9, "shortest_Å": 2.52, "mean_Å": 2.91}}, "charge_e": -0.29, "volume_Å³": 18.0, "moment_μB": 0.0}, "jump_Å": 3.54, "neighbours_left_behind": 9, "other_atoms_that_moved_over_1_Å": ["O 1.8"], "band": [[0.0, 0.0], [0.1, -0.01], [0.1, 0.08], [0.2, 0.04], [0.6, 0.33], [1.2, 1.16], [2.2, 1.93], [2.9, 1.38], [3.3, 0.51], [3.5, 0.48], [3.5, 0.6]], "band's_warnings": ["neb_end_point"], "other_bands'_tops_eV": ["1.93", "2.00", "2.51 (unfinished)", "3.17 (unfinished)"], "proposed_paths_that_gave_no_band": 2, "moved_with_spin": false, "rise_in_the_cell's_pressure_from_start_to_top_GPa": 0.81}}], "run_times": ["a search for paths on the learned potential PET-MAD-S 1.6 (121 atoms): 2,614 s on 16 vCPUs (AMD EPYC).", "r²SCAN relaxations and elastic bands in our DFT code, for a guest in a void, 17 runs (121 atoms): 15 to 113 s each on one H100.", "searches for saddles and their ends with a learned potential, and not DFT, 8 runs (121 atoms): 32 to 144 s each on one shared H100.", "r²SCAN relaxations and elastic bands in our DFT code, for a guest in a void, 5 runs (121 atoms): 886 to 2,638 s each on 16 vCPUs (Intel Xeon, Intel Xeon 6975P-C, Intel Xeon Platinum 8375C).", "a search for paths on the learned potential PET-MAD-S 1.6, 3 runs (121 atoms): 1,614 to 1,846 s each on 4 vCPUs (AMD EPYC).", "searches for lower electronic states, and single points in r²SCAN, PBEsol and RPBE, in our DFT code, 8 runs (120 to 121 atoms): 60 to 267 s each on one H100.", "r²SCAN relaxation of an element's crystal in our DFT code (1 atoms): 15 s on 8 vCPUs (AMD EPYC).", "PBEsol relaxation of an element's crystal in our DFT code (1 atoms): 15 s on 8 vCPUs (AMD EPYC).", "RPBE relaxation of an element's crystal in our DFT code (1 atoms): 14 s on 8 vCPUs (AMD EPYC).", "searches for lower electronic states, and single points in r²SCAN, PBEsol and RPBE, in our DFT code, 3 runs (120 atoms): 40 to 101 s each on one H200."]}